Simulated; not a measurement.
{"material": "amorphous SiO₂/largely crystalline HfO₂ with an oxide layer of 50% Gd and 50% La, at 10.9×10¹⁴ cations/cm²", "family": "thinner and thicker dipole layers between amorphous silica and largely crystalline hafnia", "design": {"dopant": "Gd", "codopant": "La", "share": 50, "cations": 12}, "added_cations_1e14_per_cm2": {"Gd": 5.44, "La": 5.44}, "method": "Learned potentials made this structure. NEP89 quenched the two films, and PET-MAD relaxed them, and then, with every mass set to 25 u, melted the middle of the stack at 5000 K, held it at 3200 K for 4.5 ps, cooled it to 1400 K in 9 ps and then to 100 K, and relaxed it. r²SCAN in VASP at 420 eV (PAW, Γ point, dipole correction) then relaxed it for up to 12 steps, towards 0.12 eV/Å. Atoms tagged 0 stayed where the potentials put them, and those tagged 2 moved as one body. A threshold shift is the vacuum step of a blank, which is the same stack with a layer of HfO₂, less this stack's. The learned potential is poor for open 4f shells, so it melted Y in place of Gd, and only the DFT relaxation tells the two apart. There Gd is trivalent, with its 4f electrons held in the core, so their levels are left out of the gap. Our DFT code has no PAW file of Eu, Gd or Yb with 4f in the core, so VASP calculated these cells. The undoped ones are our DFT code's. The blank's layer has as many cations as this one. What HSE06 adds to the blank is taken from a blank with eight. No cell was tested for whether bonds still join the silica to the hafnia.", "check_against_measurements": "At this dose the method failed its check. With La, Al and Y, mean shifts from the blank were 0.37 V off, where predicting no shift gives 0.29, though the three came out in the measured order. From the stack with no layer, which wasn't the check's zero, they were 0.20 V off. The measured values were interpolated or scaled from other doses, and the other elements and quantities are unchecked at this one. Measured with Gd alone, in other stacks: about −0.35 V from a cap of unknown dose, though +0.11 V without the gate's silicon overlayer (Caraveo-Frescas et al., Applied Physics Letters, 2012). Measured with La alone, in other stacks: −55 mV for each 10¹⁴/cm² (Suarez-Segovia et al., IEEE Electron Device Letters), and −0.35 V from a cap of unknown dose (Sato et al., VLSI Symposium 2008).", "limits": "There is no silicon channel, gate metal or fixed charge, and the layer was put at the interface by hand. The potentials have no explicit long-range electrostatics. PET-MAD's energies favour large dipoles more than r²SCAN's do, so it probably exaggerates differences between layers. The slab's free faces can set its gap. The melt's height is fixed by an assumed volume for each oxide, which the added thickness mostly repeats.", "note": "This is one small glass. Its step scatters from glass to glass by 0.6 to 1.2 V, depending on the layer, so only the mean of many is a prediction. A state's shares are of its weight inside VASP's PAW spheres, and another division would give other shares.", "zero_of_the_shifts": "The blank only adds HfO₂ to HfO₂, which should shift nothing, yet its vacuum step lies 0.41 ± 0.05 V from that of the stack with no layer, for an unknown cause. So the zero of these shifts is unsure by about that much, and those from the blank were mostly more negative than the measured ones.", "threshold_shift_of_all_cells_V": {"mean": -0.717, "standard_error": 0.077, "cells": 127, "mean_from_the_stack_with_no_layer": -0.307}, "r2SCAN": {"vacuum_step_hafnia_less_silica_eV": -1.131, "slab_gap_eV": 4.319, "highest_filled_state_shares": {"O": 0.94, "Si": 0.01, "Hf": 0.0, "Gd": 0.05, "La": 0.01}, "lowest_empty_state_shares": {"O": 0.14, "Si": 0.0, "Hf": 0.85, "Gd": 0.0, "La": 0.0}, "threshold_shift_V": -0.596, "largest_force_left_eV_per_angstrom": 0.867, "dopants": {"Gd": {"effective_coordination_number": 4.89, "oxygen_bond_angstrom": 2.261, "share_of_its_oxygens_on_Si": 0.44, "share_of_its_oxygens_on_Hf": 0.4}, "La": {"effective_coordination_number": 5.27, "oxygen_bond_angstrom": 2.438, "share_of_its_oxygens_on_Si": 0.48, "share_of_its_oxygens_on_Hf": 0.45}}, "Si_O_Si_bridges": 39, "oxygens_on_one_Si": 18, "O_O_bonds": 0}, "structure_from_the_learned_potentials": {"cell_angstrom": [10.5, 10.5, 31.0], "elements": "O O O Si O Si Si Si Si O O O Si O O Si O O Si O Si O O Si O Si O Si O Si O O O O O Si O O Si O Si O O O O O O Si O O O O O O O Si O Si Si Si Si O Si O O O O O Si O O O O Hf O Hf Hf O O O O O O O O O Hf Hf O O O Hf O Hf O O O O Hf O Hf O O O Hf O Hf Hf O O O O Hf Hf Hf O Hf Hf O Hf O O O Hf Hf Hf O O O Hf O Hf O O O O O O O O Hf O O O O O O O O O Gd Gd O O La Gd O O O O La Gd Gd La Gd La O La O O O O O La", "tags": "101001111001011111000011000010001111110101010010000100011110101101010100221221221222211121211122222122112111212212211112111122121221112121111222111111111111111111111111111111", "positions_angstrom": [[2.763, 5.222, 10.333], [8.64, 5.703, 7.61], [2.157, 9.78, 9.198], [5.654, 4.928, 6.8], [6.681, 10.021, 8.909], [5.946, 0.956, 9.169], [2.014, 4.241, 14.583], [3.301, 4.581, 11.703], [1.518, 4.759, 9.347], [6.353, 4.644, 8.246], [8.553, 8.902, 7.491], [2.886, 0.674, 12.118], [1.719, 0.686, 8.591], [5.364, 9.037, 13.436], [9.036, 10.364, 9.726], [1.365, 1.404, 15.373], [3.581, 2.994, 11.367], [0.434, 0.282, 14.631], [2.967, 1.622, 6.022], [2.766, 3.223, 5.71], [8.082, 9.222, 8.989], [2.188, 3.916, 8.079], [7.897, 7.99, 9.973], [0.43, 9.102, 14.645], [8.873, 7.211, 5.462], [7.969, 4.474, 8.456], [9.904, 9.843, 5.45], [2.728, 4.519, 6.664], [3.455, 4.186, 15.265], [0.227, 0.651, 5.992], [0.451, 7.987, 6.832], [4.494, 1.259, 5.528], [7.636, 10.027, 12.006], [2.163, 4.612, 12.919], [8.257, 4.243, 10.014], [2.84, 8.302, 9.501], [1.92, 1.628, 9.936], [6.858, 6.636, 12.497], [8.563, 2.838, 6.069], [1.796, 7.749, 10.615], [8.208, 5.837, 6.039], [6.736, 2.033, 10.082], [2.876, 1.287, 7.616], [10.337, 0.138, 11.846], [8.455, 3.114, 7.682], [5.592, 3.574, 5.934], [6.877, 3.857, 12.114], [9.53, 8.482, 6.278], [0.432, 0.506, 7.607], [6.58, 5.996, 5.992], [1.726, 0.815, 5.329], [4.322, 8.348, 10.109], [4.114, 5.325, 6.926], [0.811, 6.047, 8.618], [7.326, 1.817, 5.653], [8.815, 0.323, 11.293], [6.111, 4.868, 14.331], [6.181, 5.209, 12.752], [7.004, 4.842, 15.68], [1.43, 6.865, 7.366], [3.348, 1.478, 10.818], [1.761, 5.754, 6.215], [7.608, 3.074, 10.93], [0.546, 3.916, 10.299], [8.563, 4.352, 5.383], [7.807, 6.288, 15.78], [5.712, 1.647, 7.767], [4.657, 5.282, 12.17], [5.797, 2.002, 6.196], [1.702, 8.741, 13.627], [2.737, 7.598, 7.996], [9.898, 2.016, 5.687], [8.212, 3.078, 23.857], [9.686, 10.077, 25.242], [4.157, 3.107, 19.814], [9.688, 3.078, 25.242], [1.848, 8.327, 24.139], [5.759, 7.928, 17.069], [0.482, 4.826, 25.609], [2.962, 6.577, 23.854], [6.835, 4.913, 21.966], [5.682, 6.579, 23.66], [8.54, 1.329, 25.67], [3.289, 4.828, 25.668], [8.21, 6.581, 23.858], [5.716, 1.078, 16.766], [2.882, 4.771, 20.13], [7.242, 6.675, 17.734], [0.481, 8.328, 25.612], [3.169, 8.446, 17.902], [5.681, 10.078, 23.661], [5.385, 10.084, 21.56], [8.405, 10.026, 15.84], [0.342, 6.42, 21.582], [0.435, 3.077, 23.654], [5.73, 1.327, 25.617], [2.964, 3.078, 23.854], [8.541, 8.33, 25.671], [4.435, 3.076, 25.244], [4.306, 4.813, 21.708], [7.099, 1.329, 24.146], [3.288, 1.328, 25.667], [9.292, 9.835, 20.34], [6.842, 8.366, 21.979], [7.1, 4.828, 24.144], [4.309, 1.379, 21.687], [5.372, 6.536, 21.466], [0.352, 10.256, 21.553], [0.432, 10.076, 23.655], [4.308, 8.235, 21.72], [0.433, 6.578, 23.655], [8.542, 4.83, 25.669], [7.901, 8.424, 20.231], [7.097, 8.329, 24.147], [1.851, 4.826, 24.139], [9.577, 1.4, 21.707], [8.134, 1.436, 20.248], [2.917, 1.358, 20.1], [9.62, 4.742, 21.801], [4.432, 10.077, 25.245], [1.231, 8.342, 21.899], [1.622, 1.348, 21.97], [1.654, 4.758, 21.961], [8.196, 4.834, 20.347], [1.85, 1.328, 24.138], [9.686, 6.578, 25.242], [8.686, 5.301, 18.418], [5.73, 4.827, 25.614], [9.129, 6.948, 20.786], [4.433, 6.576, 25.244], [5.685, 3.077, 23.66], [5.453, 3.084, 21.506], [8.365, 8.241, 18.252], [6.833, 1.282, 21.965], [3.288, 8.328, 25.666], [6.729, 6.594, 19.815], [0.481, 1.328, 25.61], [7.932, 3.551, 15.815], [1.393, 6.336, 19.895], [6.624, 10.119, 19.876], [0.265, 3.069, 21.498], [2.96, 10.078, 23.855], [8.21, 10.079, 23.858], [5.729, 8.328, 25.619], [1.332, 2.705, 14.308], [2.907, 0.902, 15.377], [3.318, 1.133, 18.171], [0.656, 1.873, 16.751], [4.078, 6.414, 19.722], [1.393, 10.288, 19.841], [0.332, 8.503, 11.812], [7.749, 1.453, 16.418], [4.555, 0.807, 10.004], [0.978, 4.983, 15.553], [10.154, 9.872, 17.801], [4.857, 9.925, 17.971], [1.542, 3.05, 19.905], [6.913, 3.125, 20.074], [5.944, 5.016, 16.97], [0.619, 8.64, 16.152], [4.196, 2.857, 17.087], [6.118, 8.38, 11.299], [2.748, 8.252, 20.059], [0.653, 2.426, 11.956], [3.504, 9.982, 13.769], [0.243, 4.09, 17.677], [9.711, 8.446, 13.777], [3.71, 6.504, 17.026], [8.611, 1.092, 18.326], [4.038, 10.064, 20.025], [8.756, 2.028, 11.503], [9.414, 3.159, 19.892], [2.639, 4.668, 18.04], [7.433, 8.478, 14.568]]}, "structure_after_r2SCAN": {"cell_angstrom": [10.5, 10.5, 31.0], "elements": "O O O Si O Si Si Si Si O O O Si O O Si O O Si O Si O O Si O Si O Si O Si O O O O O Si O O Si O Si O O O O O O Si O O O O O O O Si O Si Si Si Si O Si O O O O O Si O O O O Hf O Hf Hf O O O O O O O O O Hf Hf O O O Hf O Hf O O O O Hf O Hf O O O Hf O Hf Hf O O O O Hf Hf Hf O Hf Hf O Hf O O O Hf Hf Hf O O O Hf O Hf O O O O O O O O Hf O O O O O O O O O Gd Gd O O La Gd O O O O La Gd Gd La Gd La O La O O O O O La", "tags": "101001111001011111000011000010001111110101010010000100011110101101010100221221221222211121211122222122112111212212211112111122121221112121111222111111111111111111111111111111", "positions_angstrom": [[2.658, 5.226, 10.359], [8.64, 5.703, 7.61], [2.169, 9.793, 9.166], [5.654, 4.928, 6.8], [6.681, 10.021, 8.909], [5.947, 0.957, 9.169], [2.049, 3.826, 14.521], [3.285, 4.502, 11.646], [1.467, 4.728, 9.339], [6.353, 4.644, 8.246], [8.553, 8.902, 7.491], [2.875, 0.742, 12.1], [1.719, 0.686, 8.591], [5.266, 8.779, 13.408], [8.992, 10.454, 9.643], [1.172, 1.016, 15.239], [3.752, 3.001, 11.181], [0.16, -0.04, 14.525], [2.967, 1.622, 6.022], [2.766, 3.223, 5.71], [8.082, 9.222, 8.989], [2.188, 3.916, 8.079], [8.151, 8.037, 10.07], [0.164, 8.766, 14.379], [8.873, 7.211, 5.462], [7.969, 4.474, 8.456], [9.904, 9.843, 5.45], [2.728, 4.519, 6.664], [3.514, 3.611, 15.137], [0.227, 0.651, 5.992], [0.451, 7.987, 6.832], [4.494, 1.259, 5.528], [7.395, 10.198, 11.807], [2.185, 4.3, 12.893], [8.23, 4.292, 10.022], [2.716, 8.286, 9.532], [1.941, 1.633, 9.915], [6.87, 6.567, 12.396], [8.563, 2.838, 6.069], [1.509, 7.771, 10.491], [8.208, 5.837, 6.039], [6.727, 2.063, 10.042], [2.876, 1.287, 7.616], [10.175, 0.014, 11.816], [8.455, 3.114, 7.682], [5.592, 3.574, 5.934], [6.804, 3.831, 12.096], [9.53, 8.482, 6.278], [0.432, 0.506, 7.607], [6.58, 5.996, 5.992], [1.726, 0.815, 5.329], [4.158, 8.31, 10.254], [4.114, 5.325, 6.926], [0.811, 6.047, 8.618], [7.326, 1.817, 5.653], [8.706, 0.381, 11.219], [5.881, 4.944, 14.239], [6.089, 5.192, 12.654], [6.839, 4.362, 15.462], [1.43, 6.865, 7.366], [3.385, 1.475, 10.778], [1.761, 5.754, 6.215], [7.577, 3.1, 10.91], [0.484, 3.858, 10.255], [8.563, 4.352, 5.383], [7.871, 5.646, 15.734], [5.712, 1.647, 7.767], [4.585, 5.335, 12.068], [5.797, 2.002, 6.196], [1.362, 8.466, 13.3], [2.737, 7.598, 7.996], [9.898, 2.016, 5.687], [8.014, 2.357, 23.672], [9.488, 9.356, 25.056], [4.023, 2.391, 19.688], [9.489, 2.356, 25.057], [1.65, 7.606, 23.953], [5.787, 7.281, 16.826], [0.283, 4.104, 25.424], [2.763, 5.856, 23.669], [6.682, 4.209, 21.803], [5.484, 5.858, 23.475], [8.342, 0.608, 25.485], [3.091, 4.106, 25.483], [8.012, 5.86, 23.673], [5.634, 0.47, 16.631], [2.789, 4.052, 20.019], [7.215, 5.985, 17.636], [0.283, 7.607, 25.427], [3.092, 7.757, 17.682], [5.483, 9.357, 23.476], [5.21, 9.353, 21.384], [8.276, 9.446, 15.824], [0.184, 5.7, 21.402], [0.237, 2.356, 23.469], [5.531, 0.606, 25.432], [2.765, 2.357, 23.668], [8.343, 7.609, 25.485], [4.237, 2.355, 25.059], [4.177, 4.089, 21.571], [6.9, 0.608, 23.96], [3.09, 0.607, 25.482], [9.093, 9.152, 20.283], [6.661, 7.631, 21.821], [6.902, 4.108, 23.959], [4.167, 0.66, 21.517], [5.228, 5.827, 21.302], [0.206, 9.553, 21.381], [0.234, 9.355, 23.47], [4.145, 7.523, 21.557], [0.235, 5.857, 23.47], [8.344, 4.109, 25.484], [7.755, 7.727, 20.103], [6.898, 7.608, 23.962], [1.652, 4.105, 23.953], [9.465, 0.71, 21.566], [8.028, 0.755, 20.132], [2.774, 0.649, 19.934], [9.483, 4.037, 21.648], [4.234, 9.356, 25.06], [1.049, 7.619, 21.705], [1.482, 0.633, 21.798], [1.512, 4.057, 21.813], [8.056, 4.114, 20.227], [1.651, 0.607, 23.953], [9.488, 5.857, 25.056], [8.578, 4.591, 18.317], [5.532, 4.106, 25.429], [8.972, 6.248, 20.661], [4.235, 5.855, 25.059], [5.486, 2.356, 23.475], [5.308, 2.355, 21.339], [8.316, 7.541, 18.16], [6.682, 0.551, 21.786], [3.09, 7.606, 25.481], [6.588, 5.9, 19.652], [0.282, 0.608, 25.424], [7.542, 2.944, 15.254], [1.193, 5.504, 19.681], [6.433, 9.336, 19.702], [0.134, 2.368, 21.335], [2.762, 9.357, 23.669], [8.011, 9.358, 23.672], [5.53, 7.606, 25.434], [1.22, 2.375, 14.23], [2.698, 0.457, 15.242], [3.212, 0.432, 18.029], [0.528, 1.527, 16.635], [3.938, 5.706, 19.615], [1.206, 9.613, 19.654], [-0.298, 8.235, 11.431], [7.68, 0.945, 16.273], [4.573, 0.727, 9.999], [1.155, 4.679, 15.551], [9.994, 9.235, 17.631], [4.844, 9.232, 17.832], [1.424, 2.374, 19.753], [6.78, 2.415, 19.937], [5.878, 4.412, 16.832], [0.427, 8.207, 15.858], [4.097, 2.175, 16.968], [6.056, 8.404, 11.322], [2.591, 7.526, 19.847], [0.629, 2.266, 11.881], [3.227, 9.596, 13.513], [0.306, 3.704, 17.642], [9.379, 8.159, 13.56], [3.681, 5.81, 16.818], [8.468, 0.425, 18.225], [3.854, 9.362, 19.883], [8.732, 2.065, 11.47], [9.27, 2.459, 19.784], [2.648, 3.986, 17.924], [7.209, 7.892, 14.672]]}, "run_times": ["melt and quench of 2 cells with the learned potential PET-MAD, 64 runs (174 atoms): 2,532 to 4,941 s each on 4 vCPUs (AMD EPYC, Intel Xeon).", "r²SCAN relaxation in VASP, 127 runs (174 atoms): 2,236 to 8,205 s each on 16 vCPUs (AMD EPYC, Intel Xeon).", "HSE06 single point in VASP, 4 runs (174 atoms): 1,864 to 2,504 s each on 16 vCPUs (AMD EPYC, Intel Xeon)."]}